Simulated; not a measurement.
{"formula": "Y3HfAl8", "space_group": "R3m", "property": "Bader charges", "method": {"name": "r²SCAN, with Bader's analysis of the density", "program": "our DFT code", "known_error": "In our tests on over 100 crystals, our DFT code's and VASP's mean charges of an element differed by 0.01 e in the median, and by about 0.3 e at most, in perchlorates, where our DFT code's match a calculation with all the electrons."}, "notes": ["Sites are numbered by element in the order of the structure's list, and are given only where an element's atoms differ by 0.05 e or more.", "A Bader charge is not an oxidation state: in a salt it's usually smaller, and in an alloy it also counts how the atoms share the space.", "Our own script averages the atoms' charges, and gives any maximum of the density on a bond between two like atoms of a non-metal or metalloid to those atoms.", "Electrons between the atoms, as in an electride, count as an atom's unless the density has a maximum there.", "The values leave out spin–orbit coupling."], "structure": {"cell": {"a": 5.473, "c": 26.859}, "sites": [["Y", "3a", 0, 0, 0], ["Y", "3a", 0, 0, 0.1257], ["Y", "3a", 0, 0, 0.5016], ["Hf", "3a", 0, 0, 0.6258], ["Al", "3a", 0, 0, 0.3129], ["Al", "3a", 0, 0, 0.8134], ["Al", "9b", 0.1664, 0.8336, 0.8984], ["Al", "9b", 0.1677, 0.8323, 0.3946]], "relaxed_in": "r²SCAN", "starting_structure": "a calculated one from the Alexandria database"}, "values": {"mean_charges_e": {"Y": 1.38, "Hf": 0.86, "Al": -0.63}, "charges_of_unlike_sites_e": {"Al1": -0.56, "Al2": -0.72, "Al3": -0.6, "Al4": -0.64}, "mean_basin_volumes_Å3": {"Y": 16.6, "Hf": 19.8, "Al": 20.3}}, "ground_state": {"method": "r²SCAN", "program": "our DFT code", "energy_above_hull_meV_per_atom": 26, "magnetic_order": "none"}, "run_times": {"this_property": ["Our DFT code, r²SCAN single point with Bader charges (12 atoms, 500 k-points): 35 s on 4 vCPUs (AMD EPYC)."]}}